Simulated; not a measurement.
{"formula": "MnSiO3", "space_group": "P2_1/c", "property": "pair of antisites", "of": {"defect": "Mn and Si on each other's sites", "charge": 0}, "method": {"name": "r²SCAN+U (U = 1.7 eV on Mn) supercell, relaxed in a fixed cell", "program": "dft", "known_error": "It wasn't checked against measurement; in seven tests a larger cell changed it by up to 0.34 eV, and may change it by more where the two atoms aren't neighbours or leave their sites."}, "notes": ["Two nearby atoms of unlike elements, from among Mn and Si, were exchanged in an antiferromagnetic supercell of 120 atoms that repeats every 10.7 Å, and all atoms were relaxed in the fixed cell.", "Only the neutral defect was calculated, though in a crystal with a gap a charged one may cost less.", "An element's sites are numbered in the order in which the structure lists them.", "The remaining notes are on the crystal's structure and ground state.", "The measured crystal that matches it was made under high pressure, and may be only metastable at normal pressure.", "In our tests on oxides of divalent Mn or Ni, the gap in r²SCAN with a U was mostly too narrow, by up to 1.8 eV.", "r²SCAN+U can choose the wrong magnetic order, or give one to a crystal that really has none."], "caution": "Some of these results are doubtful; see the notes after them.", "values": {"energy_to_exchange_two_nearby_atoms_eV": 2.28}, "structure": {"cell": {"a": 9.616, "b": 9.234, "c": 5.318, "beta": 102.89}, "sites": [["Mn", "4e", 0.2481, 0.0122, 0.4797], ["Mn", "4e", 0.249, 0.649, 0.4836], ["Si", "4e", 0.0505, 0.1653, 0.8004], ["Si", "4e", 0.4552, 0.1628, 0.2414], ["O", "4e", 0.1013, 0.213, 0.1081], ["O", "4e", 0.1225, 0.6593, 0.77], ["O", "4e", 0.1297, 0.0182, 0.7548], ["O", "4e", 0.3722, 0.6615, 0.1945], ["O", "4e", 0.3801, 0.0071, 0.2187], ["O", "4e", 0.3968, 0.2404, 0.4792]], "relaxed_in": "r²SCAN+U (U = 1.7 eV on Mn)", "starting_structure": "a measured one from the Crystallography Open Database"}, "ground_state": {"method": "r²SCAN+U", "program": "dft", "energy_above_hull_meV_per_atom": 0, "magnetic_order": "antiferromagnetic"}, "notes_on_the_results": {"notes": ["The cheapest pair is Mn1–Si1 (3.16 Å), whose exchange takes 2.28 eV.", "The mean distance to the atoms that were nearest to each site goes from 2.11 to 1.64 Å with Si on Mn1's site (4 O) and from 1.64 to 2.01 Å with Mn on Si1's site (4 O). The distances that shorten by 0.4 Å or more, to under 3.6 Å, are 2 O–Si from 2.06 to 1.60 Å, 2 O–Si from 2.16 to 1.68 Å, 2 Mn–O from 2.84 to 2.11 Å, 1 Mn–Mn from 3.55 to 3.12 Å, 1 Mn–Si from 3.95 to 3.41 Å, 1 O–Si from 3.87 to 3.22 Å and 7 more, which may include new bonds. Besides, 1 Si and 2 O move by 0.6 to 0.7 Å.", "The exchanged atoms' moments: Mn +3.9 μB, against +4.1 on its own site. Each is counted in a sphere whose size follows the atom's shortest bond, so part of a change can come from that. The crystal's gap in r²SCAN+U is 3.26 eV, and the swap leaves 3.0 electrons in it, about 0.5 eV above the valence band. Further filled levels lie up to about 0.2 eV above the valence band.", "With a U, electrons can settle in several states. Those beside the swap weren't fully searched, and no start moved an electron between atoms, so a lower state may have been missed.", "A learned potential (PET-OMat) gave DFT its first guesses, and found no other low minimum by pushing the atoms around this pair, leaving aside any in which it goes back. Also relaxed: Mn1–Si1 (3.35 Å), 0.60 eV higher; Mn2–Si1 (3.49 Å), 0.73 eV higher; Mn2–Si1 (3.33 Å), 0.91 eV higher; Mn1–Si2 (2.94 Å), 0.91 eV higher; Mn2–Si1 (3.40 Å), 0.93 eV higher; Mn1–Si2 (3.33 Å), 1.09 eV higher. Further pairs were relaxed only with that potential, which puts Mn2–Si2 (3.59 Å), Mn2–Si2 (3.32 Å), Mn2–Si2 (3.38 Å) and Mn1–Si1 (3.55 Å) higher, though it can misrank them."]}, "run_times": {"this_property": ["The learned potential PET-OMat, relaxations of a supercell with an antisite pair (120 atoms, 11 defect positions): 3.7 min on 16 vCPUs (Intel Xeon).", "r²SCAN+U relaxation in a fixed cell, 6 runs (120 atoms, 4 k-points, spin-polarised): from 58 s (6 steps) to 2.3 min (9 steps) on 16 vCPUs, summing to 8.7 min.", "r²SCAN+U relaxation in a fixed cell, 3 runs (120 atoms, 4 k-points, spin-polarised): from 6 s (6 steps) to 6 s (7 steps) on one H100 GPU, summing to 19 s.", "r²SCAN+U single point, 3 runs (spin-polarised): from 30 s (40 atoms, 12 k-points) to 5.3 min (40 atoms, 36 k-points) on 4 vCPUs, summing to 8.2 min.", "r²SCAN+U single point, 4 runs (120 atoms, 4 k-points, spin-polarised): 4 to 5 s each on one H100 GPU, summing to 18 s.", "r²SCAN+U single point, 3 runs (120 atoms, spin-polarised): from 36 s (4 k-points) to 92 s (12 k-points) on 16 vCPUs, summing to 2.9 min.", "Together these used 4.6 vCPU-hours and 36 s of an H100.", "Its runs, timed or not, include those on the perfect crystal."]}}